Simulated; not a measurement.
{"formula": "K2CuF5", "space_group": "P4/mmm", "property": "magnetic ordering temperature, exchange couplings and magnons", "method": {"name": "r²SCAN fit to collinear orders' energies, with a classical Monte Carlo", "program": "The DFT code and UppASD 6.0.2", "known_error": "Our tests had too few crystals with such spins to give its error."}, "notes": ["The couplings are from the energies of collinear orders, with the relaxed crystal held. 14 runs were made, in cells of up to 32 atoms. The k-meshes have 16 to 36 points.", "The Curie–Weiss temperature is much rougher than an ordering temperature, and can have the wrong sign where couplings compete.", "With the same couplings, quantum spins S would have mean-field and Curie–Weiss temperatures (S + 1)/S times as large as these classical ones.", "The remaining notes are on the crystal's structure and ground state.", "r²SCAN can choose the wrong magnetic order, or give one to a crystal that really has none."], "caution": "Some of these results are doubtful; see the notes after them.", "structure": {"cell": {"a": 5.881, "c": 3.777}, "sites": [["K", "2e", 0, 0.5, 0.5], ["Cu", "1a", 0, 0, 0], ["F", "1b", 0, 0, 0.5], ["F", "4j", 0.2253, 0.2253, 0]], "relaxed_in": "r²SCAN", "starting_structure": "a calculated one from the Alexandria database"}, "values": {"neel_temperature_K": null}, "ground_state": {"method": "r²SCAN", "program": "dft", "energy_above_hull_meV_per_atom": 16, "magnetic_order": "antiferromagnetic"}, "notes_on_the_results": {"notes": ["This fit gave KCuF₃ five times its measured temperature, so with spins on Cu none of the figures below is given as a value.", "They are fitted to E = −Σ J e·e over pairs of unit vectors, so a positive J favours parallel spins. There are 4 couplings, out to 7.6 Å, which take in those of longer bonds. Of the couplings, 1 is too small to tell from none, and taken as none. The fit misses the energies by 0.30 meV per spin, where those energies span 190 meV per spin. The spins are Cu 2.0 μB, by the orders' net moments.", "The chief couplings in meV, each with the first atom's number of such neighbours and how their spins lie: Cu–Cu −93.1 (2 at 3.78 Å, opposed), −0.49 (4 at 5.88 Å, opposed), −6.9 (2 at 7.55 Å, parallel).", "All of one atom's couplings add up to: Cu +174 meV. In such a sum each counts as positive where it favours this order. In the model, parallel spins lie 188 meV per spin above this order, with the structure held.", "In the model this order is stable against every small turn, so no spiral, canting or other order lies lower.", "In a classical Monte Carlo (UppASD) it orders at 88 K, against 674 K in mean field. Its couplings of over a twentieth of the strongest join the spins only into chains. The Monte Carlo's figure then rests on what little holds the order together, and on the shape of the sample that was simulated, so it isn't given as a value. Whether and where the real crystal orders would also depend on quantum fluctuations and on the anisotropy, which is left out. The Curie–Weiss temperature is −781 K for these classical spins.", "Magnons, by UppASD's linear spin-wave theory without anisotropy: their band is 161 meV wide, and long waves travel at 90 km/s in the fastest direction and 12 in the slowest.", "The remaining notes are on the crystal's structure and ground state.", "The crystal lies 16 meV per atom above another structure of this formula, one from our own calculations in space group Pnma.", "Without a U, the gap in r²SCAN of a compound with moments on an open d shell can be several times too narrow."]}, "run_times": {"this_property": ["r²SCAN single point, 12 runs (spin-polarised): from 11 s (16 atoms, 32 k-points) to 39 s (32 atoms, 16 k-points) on 4 vCPUs (Intel Xeon), summing to 4.2 min.", "r²SCAN single point, 2 runs (32 atoms, 24 k-points, spin-polarised): 13 to 16 s each on 16 vCPUs (Intel Xeon).", "UppASD, classical Heisenberg Monte Carlo temperature scan with the model's ground state and spin waves (2 spins and 8 couplings per cell, supercells of some thousands of spins): 15 s on 16 vCPUs (Intel Xeon).", "Together these used 28 vCPU-minutes."]}}